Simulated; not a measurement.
{"material": "amorphous Mg₁O₀.₈₆N₀.₁ on SiGe", "family": "amorphous insulators on silicon, germanium and other cubic channels", "design": {"channel": "SiGe", "host": "Mg", "guest": null, "share": 0.2, "nitrogen": 0.1}, "what": "one periodic stack of amorphous Mg₁O₀.₈₆N₀.₁ and SiGe(001), with two interfaces", "formula": "Mg81Ge44N10O82Si44", "method": "A stack is periodic, with two abrupt interfaces on SiGe(001), and has no native oxide, interlayer, hydrogen or fixed charge. The insulator has just enough extra anions to take the electrons of the faces' cut bonds. The channel is an unstrained, ordered cell of eight atoms, and not a random alloy. The insulator was melted and quenched between the faces by the learned potential PET-MAD, with every mass set to 25 u, under restraints that keep the channel whole, its back bonds free of anions, the anions apart and the film unpolarised. Then r²SCAN relaxed it for up to about eight steps at one k-point, with the channel's inner planes held, and lined up the two sides by the potentials at their atoms. The insulator's edges are medians over 6 cells of the glass alone, which PET-MAD quenched and r²SCAN relaxed. They are from PBE0 with 1/ε∞ of exact exchange, in one snapshot of PET-MAD's zero-point and 300 K vibrations. The channel's edges are HSE06's at r²SCAN's lattice, with the valence edge raised as spin–orbit coupling raises r²SCAN's. The code is our DFT code, but for the channel's lattice and spin–orbit shift and the glass's ε∞, which are VASP's.", "check_against_measurements": {"summary": "This method failed its check, against internal photoemission from one group on 12 channels and photoemission from seven groups on silicon. Between channels, a change in the insulator's conduction edge over the channel's valence edge was 0.68 eV off (root mean square), where 0.5 was allowed and predicting no change gives 0.70. A change of insulator was 0.69 eV off for electrons, against 0.64, and 0.87 for holes, against 0.92. Without silica, both were about twice as far off as predicting no change. Against internal photoemission, the conduction edges of insulators other than silica lay 0.5 eV too low on silicon, on average, and 0.5 eV too high on germanium. Barriers for holes were 0.7 eV too high on average, and Al₂O₃'s and HfO₂'s on silicon 0.9 to 2.3 eV too high. Nine of the alloy channels weren't compared, SiGe among them. The channel's gap, which the barrier for electrons subtracts, is unchecked, as are the density, the permittivity and the bonds.", "properties": {}}, "caveats": ["The potential feels no long-range field, and it sets where the ions near the interface end up, and so the interface's dipole. Melting eight pairs again in r²SCAN moved their mean barriers by up to 0.7 eV, and the standard errors leave that out.", "A stack has a gap if r²SCAN gives it over 0.3 eV at its one k-point. The others are averaged in, and the mean is unsound if they are the majority.", "By our own rule, a cell is partly crystallised if its cations' strongest Bragg peak is over half a perfect crystal's. Glassy ones have 0.15 to 0.4 of it, and some lie between.", "The hybrid's gaps of these glasses can miss those of real films by about 2 eV either way. Silica's is 9.9 eV against a measured 8.9 (Afanas'ev and Stesmans, 2000)."], "this_stack": {"electron_barrier_ev": 0.955, "hole_barrier_ev": 2.349, "r2scan_gap_at_one_k_point_ev": 0.778}, "mean_of_all_stacks": {"electron_barrier_ev": 1.463, "hole_barrier_ev": 1.841, "percent_with_a_gap": 70.0}, "partly_crystallised": false, "strongest_bragg_peak_of_the_cations": 0.334, "mean_atom_of_the_channel_faces": {"bonds_to_insulator_anions": 2.062, "bonds_to_insulator_cations": 0.25, "bonds_along_the_face": 0.0, "share_with_under_four_bonds": 0.0}, "largest_force_left_ev_angstrom": 0.079, "quench_ps": 14.7, "structure_from_learned_potential": {"lattice_angstrom": [[11.106, 0.0, 0.0], [0.0, 11.106, 0.0], [0.0, 0.0, 32.679]], "sites_fractional": [["Si", 0.9817, 0.9533, 0.4355], ["Ge", 0.2773, 0.2876, 0.4272], ["Si", 0.0159, 0.5096, 0.4242], ["Ge", 0.2345, 0.713, 0.4229], ["Si", 0.5116, 0.0175, 0.4193], ["Ge", 0.7292, 0.2027, 0.4281], ["Si", 0.5113, 0.4656, 0.4353], ["Ge", 0.7548, 0.7609, 0.4214], ["Si", 0.1281, 0.3792, 0.3819], ["Ge", 0.3732, 0.1337, 0.3819], ["Si", 0.1179, 0.8665, 0.3867], ["Ge", 0.3893, 0.5983, 0.3815], ["Si", 0.6255, 0.3626, 0.3839], ["Ge", 0.8913, 0.1085, 0.3889], ["Si", 0.6202, 0.8782, 0.3783], ["Ge", 0.8767, 0.6169, 0.3823], ["Si", 0.0033, 0.246, 0.3432], ["Ge", 0.2423, 0.9989, 0.3428], ["Si", 0.0015, 0.7476, 0.3408], ["Ge", 0.2459, 0.5015, 0.3376], ["Si", 0.5019, 0.2501, 0.3393], ["Ge", 0.7539, 0.0034, 0.3402], ["Si", 0.4977, 0.7452, 0.34], ["Ge", 0.7429, 0.4946, 0.3408], ["Si", 0.1223, 0.125, 0.2974], ["Ge", 0.3778, 0.375, 0.2974], ["Si", 0.1223, 0.625, 0.2974], ["Ge", 0.3778, 0.875, 0.2974], ["Si", 0.6223, 0.125, 0.2974], ["Ge", 0.8778, 0.375, 0.2974], ["Si", 0.6223, 0.625, 0.2974], ["Ge", 0.8778, 0.875, 0.2974], ["Si", 0.0027, 0.0, 0.2549], ["Ge", 0.2472, 0.25, 0.2549], ["Si", 0.0027, 0.5, 0.2549], ["Ge", 0.2472, 0.75, 0.2549], ["Si", 0.5027, 0.0, 0.2549], ["Ge", 0.7472, 0.25, 0.2549], ["Si", 0.5027, 0.5, 0.2549], ["Ge", 0.7472, 0.75, 0.2549], ["Si", 0.1223, 0.375, 0.2124], ["Ge", 0.3778, 0.125, 0.2124], ["Si", 0.1223, 0.875, 0.2124], ["Ge", 0.3778, 0.625, 0.2124], ["Si", 0.6223, 0.375, 0.2124], ["Ge", 0.8778, 0.125, 0.2124], ["Si", 0.6223, 0.875, 0.2124], ["Ge", 0.8778, 0.625, 0.2124], ["Si", 0.0027, 0.25, 0.1699], ["Ge", 0.2472, 0.0, 0.1699], ["Si", 0.0027, 0.75, 0.1699], ["Ge", 0.2472, 0.5, 0.1699], ["Si", 0.5027, 0.25, 0.1699], ["Ge", 0.7472, 0.0, 0.1699], ["Si", 0.5027, 0.75, 0.1699], ["Ge", 0.7472, 0.5, 0.1699], ["Si", 0.1223, 0.125, 0.1274], ["Ge", 0.3778, 0.375, 0.1274], ["Si", 0.1223, 0.625, 0.1274], ["Ge", 0.3778, 0.875, 0.1274], ["Si", 0.6223, 0.125, 0.1274], ["Ge", 0.8778, 0.375, 0.1274], ["Si", 0.6223, 0.625, 0.1274], ["Ge", 0.8778, 0.875, 0.1274], ["Si", 0.0032, 0.004, 0.0858], ["Ge", 0.2517, 0.2444, 0.0859], ["Si", 0.0076, 0.4992, 0.0833], ["Ge", 0.2494, 0.7474, 0.0833], ["Si", 0.5094, 0.9951, 0.0837], ["Ge", 0.7529, 0.2458, 0.0836], ["Si", 0.5079, 0.4977, 0.0848], ["Ge", 0.7499, 0.7486, 0.0825], ["Si", 0.1303, 0.368, 0.0427], ["Ge", 0.3868, 0.1235, 0.0441], ["Si", 0.1257, 0.885, 0.0443], ["Ge", 0.3923, 0.6277, 0.0413], ["Si", 0.6299, 0.3717, 0.042], ["Ge", 0.8919, 0.1311, 0.0398], ["Si", 0.6282, 0.8768, 0.0371], ["Ge", 0.8901, 0.6278, 0.0396], ["Si", 0.0426, 0.2275, 0.9966], ["Ge", 0.2553, 0.007, 0.9994], ["Si", 0.9858, 0.789, 0.0016], ["Ge", 0.2875, 0.4679, 0.0041], ["Si", 0.4973, 0.2561, 0.0014], ["Ge", 0.7758, 0.997, 0.9953], ["Si", 0.5376, 0.7218, 0.996], ["Ge", 0.7496, 0.5061, 0.9985], ["O", 0.5357, 0.3086, 0.8143], ["N", 0.6034, 0.107, 0.4489], ["Mg", 0.261, 0.3906, 0.6418], ["Mg", 0.842, 0.1756, 0.7652], ["O", 0.2814, 0.0113, 0.5276], ["O", 0.8761, 0.3479, 0.7911], ["Mg", 0.1327, 0.4589, 0.8611], ["O", 0.6764, 0.4722, 0.735], ["O", 0.4959, 0.7433, 0.9495], ["Mg", 0.685, 0.6967, 0.6358], ["O", 0.3094, 0.8103, 0.5751], ["O", 0.0078, 0.2802, 0.9524], ["O", 0.2539, 0.4989, 0.9521], ["O", 0.5714, 0.5787, 0.6583], ["O", 0.449, 0.545, 0.7913], ["O", 0.9896, 0.9424, 0.5869], ["O", 0.2083, 0.7444, 0.8999], ["Mg", 0.557, 0.9679, 0.6409], ["O", 0.0456, 0.9727, 0.4804], ["Mg", 0.5379, 0.3981, 0.6628], ["Mg", 0.5335, 0.4024, 0.7626], ["Mg", 0.9515, 0.8079, 0.625], ["Mg", 0.4746, 0.7758, 0.4687], ["O", 0.9541, 0.1813, 0.6255], ["N", 0.4646, 0.7963, 0.8607], ["Mg", 0.8613, 0.5845, 0.5716], ["Mg", 0.5341, 0.7073, 0.808], ["O", 0.6571, 0.1445, 0.766], ["Mg", 0.9232, 0.3985, 0.92], ["N", 0.9562, 0.8179, 0.8401], ["O", 0.7333, 0.8233, 0.8963], ["O", 0.9636, 0.4527, 0.4677], ["Mg", 0.9415, 0.3378, 0.5854], ["O", 0.9987, 0.4868, 0.5527], ["Mg", 0.3898, 0.6165, 0.6601], ["Mg", 0.792, 0.7361, 0.8472], ["Mg", 0.6217, 0.9231, 0.8643], ["O", 0.8614, 0.6443, 0.7736], ["O", 0.0889, 0.3824, 0.6221], ["O", 0.0455, 0.0079, 0.9006], ["Mg", 0.7566, 0.7775, 0.7576], ["Mg", 0.1418, 0.6174, 0.9375], ["N", 0.184, 0.3408, 0.7661], ["Mg", 0.699, 0.8946, 0.4951], ["Mg", 0.2844, 0.091, 0.6678], ["Mg", 0.4638, 0.1637, 0.7781], ["O", 0.5863, 0.9805, 0.701], ["Mg", 0.9079, 0.2575, 0.8438], ["Mg", 0.3494, 0.5504, 0.4924], ["O", 0.5453, 0.1812, 0.9623], ["O", 0.5814, 0.8187, 0.6093], ["O", 0.1898, 0.0649, 0.6184], ["Mg", 0.4552, 0.2168, 0.5848], ["O", 0.0671, 0.7533, 0.9626], ["Mg", 0.7343, 0.8973, 0.585], ["O", 0.447, 0.9758, 0.7736], ["Mg", 0.0098, 0.9403, 0.7317], ["O", 0.397, 0.3555, 0.9852], ["N", 0.7979, 0.9848, 0.5343], ["Mg", 0.15, 0.1015, 0.5033], ["O", 0.7807, 0.3007, 0.8848], ["O", 0.4291, 0.9385, 0.4506], ["O", 0.4688, 0.5946, 0.5394], ["Mg", 0.7101, 0.1449, 0.5256], ["O", 0.0809, 0.7455, 0.5365], ["O", 0.7855, 0.243, 0.5721], ["O", 0.9519, 0.4818, 0.7006], ["Mg", 0.0312, 0.7104, 0.7907], ["Mg", 0.0712, 0.5949, 0.5064], ["O", 0.0703, 0.2861, 0.8642], ["O", 0.026, 0.5377, 0.9014], ["Mg", 0.6028, 0.1655, 0.7087], ["O", 0.779, 0.2435, 0.4792], ["Mg", 0.0875, 0.3482, 0.5006], ["O", 0.7303, 0.0091, 0.6333], ["O", 0.1054, 0.6169, 0.4434], ["O", 0.491, 0.6015, 0.4564], ["Mg", 0.6991, 0.3973, 0.5835], ["O", 0.9543, 0.9148, 0.6733], ["Mg", 0.171, 0.4577, 0.5722], ["Mg", 0.961, 0.882, 0.5314], ["O", 0.7694, 0.0504, 0.9443], ["Mg", 0.0095, 0.3825, 0.7513], ["Mg", 0.4177, 0.4737, 0.5785], ["O", 0.538, 0.3675, 0.6023], ["O", 0.5781, 0.7559, 0.7506], ["O", 0.4294, 0.0752, 0.6223], ["N", 0.5467, 0.0901, 0.8729], ["Mg", 0.1609, 0.2137, 0.5921], ["Mg", 0.454, 0.8649, 0.7235], ["Mg", 0.2684, 0.4969, 0.7943], ["Mg", 0.8621, 0.9518, 0.8079], ["O", 0.1414, 0.1244, 0.983], ["O", 0.7678, 0.729, 0.6928], ["O", 0.7412, 0.5078, 0.5375], ["Mg", 0.6705, 0.1735, 0.9172], ["O", 0.5138, 0.3934, 0.897], ["Mg", 0.0538, 0.6888, 0.8688], ["O", 0.3031, 0.3999, 0.85], ["Mg", 0.8729, 0.9301, 0.9127], ["Mg", 0.0351, 0.2735, 0.6693], ["N", 0.3961, 0.3752, 0.4544], ["O", 0.0591, 0.7642, 0.7349], ["Mg", 0.3059, 0.3348, 0.7203], ["N", 0.1541, 0.611, 0.8226], ["Mg", 0.6207, 0.6278, 0.7131], ["O", 0.2106, 0.2516, 0.6785], ["Mg", 0.6802, 0.4432, 0.8962], ["Mg", 0.3079, 0.9807, 0.5876], ["Mg", 0.5962, 0.7093, 0.8998], ["O", 0.3051, 0.2113, 0.9081], ["Mg", 0.1241, 0.1759, 0.9131], ["O", 0.5264, 0.1674, 0.5311], ["O", 0.8273, 0.1142, 0.8243], ["Mg", 0.6288, 0.9687, 0.7649], ["Mg", 0.2799, 0.7394, 0.8427], ["Mg", 0.7796, 0.9246, 0.6864], ["O", 0.6847, 0.7314, 0.4702], ["O", 0.6842, 0.2788, 0.6708], ["O", 0.0565, 0.041, 0.7851], ["Mg", 0.7872, 0.4174, 0.6864], ["Mg", 0.2038, 0.2607, 0.8223], ["O", 0.8607, 0.8702, 0.446], ["Mg", 0.7833, 0.4918, 0.7836], ["O", 0.8356, 0.4634, 0.6211], ["Mg", 0.5279, 0.2654, 0.4812], ["Mg", 0.4763, 0.7618, 0.565], ["N", 0.2015, 0.9991, 0.7148], ["Mg", 0.4195, 0.0901, 0.9276], ["O", 0.666, 0.5902, 0.8555], ["O", 0.2843, 0.5572, 0.6086], ["Mg", 0.1444, 0.8897, 0.9292], ["Mg", 0.3561, 0.3769, 0.9227], ["Mg", 0.1226, 0.163, 0.7403], ["O", 0.2051, 0.4818, 0.5148], ["Mg", 0.4022, 0.9744, 0.8358], ["O", 0.0533, 0.2158, 0.5436], ["O", 0.5343, 0.8616, 0.5191], ["Mg", 0.3703, 0.8108, 0.9172], ["O", 0.3536, 0.7646, 0.6878], ["Mg", 0.6148, 0.5839, 0.504], ["Mg", 0.0811, 0.9581, 0.8417], ["O", 0.8869, 0.8799, 0.9797], ["O", 0.3271, 0.1386, 0.8163], ["Mg", 0.4501, 0.0159, 0.5073], ["O", 0.2938, 0.7316, 0.4752], ["O", 0.6992, 0.8595, 0.8115], ["O", 0.6427, 0.6233, 0.9894], ["N", 0.3075, 0.954, 0.9506], ["Mg", 0.6647, 0.1884, 0.8294], ["Mg", 0.0335, 0.0249, 0.6376], ["O", 0.8152, 0.7357, 0.5965], ["O", 0.3739, 0.4514, 0.6815], ["Mg", 0.93, 0.66, 0.7142], ["O", 0.8235, 0.9438, 0.7469], ["O", 0.7795, 0.4663, 0.9474], ["Mg", 0.477, 0.4606, 0.8434], ["Mg", 0.9979, 0.5222, 0.6436], ["Mg", 0.2515, 0.9927, 0.776], ["Mg", 0.4234, 0.2354, 0.8601], ["Mg", 0.7951, 0.4125, 0.4895], ["Mg", 0.918, 0.0978, 0.5664], ["O", 0.0639, 0.6818, 0.6376], ["O", 0.3014, 0.3208, 0.5849], ["O", 0.1812, 0.2342, 0.4675], ["O", 0.9625, 0.2231, 0.721], ["Mg", 0.1841, 0.7054, 0.5942], ["O", 0.6189, 0.4265, 0.4712], ["Mg", 0.1912, 0.816, 0.699], ["O", 0.2409, 0.9023, 0.8267], ["Mg", 0.2302, 0.8366, 0.5199], ["Mg", 0.7736, 0.1769, 0.6311], ["O", 0.4661, 0.2653, 0.7283]]}, "structure_after_r2scan": {"lattice_angstrom": [[11.106, 0.0, 0.0], [0.0, 11.106, 0.0], [0.0, 0.0, 32.679]], "sites_fractional": [["Si", 0.9775, 0.9573, 0.4344], ["Ge", 0.2663, 0.2924, 0.4273], ["Si", 0.0109, 0.5154, 0.422], ["Ge", 0.2302, 0.7181, 0.4226], ["Si", 0.5077, 0.0237, 0.4197], ["Ge", 0.725, 0.21, 0.4279], ["Si", 0.5004, 0.4737, 0.4333], ["Ge", 0.7496, 0.7676, 0.4211], ["Si", 0.1228, 0.3813, 0.3812], ["Ge", 0.3678, 0.1375, 0.3825], ["Si", 0.1154, 0.8694, 0.3865], ["Ge", 0.3847, 0.6042, 0.3817], ["Si", 0.6218, 0.3662, 0.3844], ["Ge", 0.8869, 0.1134, 0.3895], ["Si", 0.6159, 0.8827, 0.3785], ["Ge", 0.8696, 0.6223, 0.382], ["Si", 0.001, 0.2461, 0.3424], ["Ge", 0.2423, 0.9994, 0.3422], ["Si", 0.0002, 0.7483, 0.3404], ["Ge", 0.2451, 0.5014, 0.3374], ["Si", 0.5005, 0.2505, 0.3394], ["Ge", 0.7535, 0.0036, 0.3401], ["Si", 0.497, 0.7465, 0.3398], ["Ge", 0.7411, 0.4936, 0.3403], ["Si", 0.1223, 0.125, 0.2974], ["Ge", 0.3778, 0.375, 0.2974], ["Si", 0.1223, 0.625, 0.2974], ["Ge", 0.3778, 0.875, 0.2974], ["Si", 0.6223, 0.125, 0.2974], ["Ge", 0.8778, 0.375, 0.2974], ["Si", 0.6223, 0.625, 0.2974], ["Ge", 0.8778, 0.875, 0.2974], ["Si", 0.0027, 0.0, 0.2549], ["Ge", 0.2472, 0.25, 0.2549], ["Si", 0.0027, 0.5, 0.2549], ["Ge", 0.2472, 0.75, 0.2549], ["Si", 0.5027, 0.0, 0.2549], ["Ge", 0.7472, 0.25, 0.2549], ["Si", 0.5027, 0.5, 0.2549], ["Ge", 0.7472, 0.75, 0.2549], ["Si", 0.1223, 0.375, 0.2124], ["Ge", 0.3778, 0.125, 0.2124], ["Si", 0.1223, 0.875, 0.2124], ["Ge", 0.3778, 0.625, 0.2124], ["Si", 0.6223, 0.375, 0.2124], ["Ge", 0.8778, 0.125, 0.2124], ["Si", 0.6223, 0.875, 0.2124], ["Ge", 0.8778, 0.625, 0.2124], ["Si", 0.0027, 0.25, 0.1699], ["Ge", 0.2472, 0.0, 0.1699], ["Si", 0.0027, 0.75, 0.1699], ["Ge", 0.2472, 0.5, 0.1699], ["Si", 0.5027, 0.25, 0.1699], ["Ge", 0.7472, 0.0, 0.1699], ["Si", 0.5027, 0.75, 0.1699], ["Ge", 0.7472, 0.5, 0.1699], ["Si", 0.1223, 0.125, 0.1274], ["Ge", 0.3778, 0.375, 0.1274], ["Si", 0.1223, 0.625, 0.1274], ["Ge", 0.3778, 0.875, 0.1274], ["Si", 0.6223, 0.125, 0.1274], ["Ge", 0.8778, 0.375, 0.1274], ["Si", 0.6223, 0.625, 0.1274], ["Ge", 0.8778, 0.875, 0.1274], ["Si", 0.0006, 0.0051, 0.0861], ["Ge", 0.2517, 0.2441, 0.0866], ["Si", 0.0053, 0.4993, 0.084], ["Ge", 0.2481, 0.7483, 0.0842], ["Si", 0.5072, 0.9955, 0.0838], ["Ge", 0.7515, 0.2469, 0.0839], ["Si", 0.506, 0.4985, 0.085], ["Ge", 0.7483, 0.748, 0.0825], ["Si", 0.1273, 0.3666, 0.0442], ["Ge", 0.3834, 0.1227, 0.0437], ["Si", 0.1221, 0.8836, 0.0454], ["Ge", 0.3872, 0.6274, 0.0417], ["Si", 0.6271, 0.3715, 0.0419], ["Ge", 0.8841, 0.1277, 0.0393], ["Si", 0.6221, 0.8728, 0.0371], ["Ge", 0.8857, 0.6238, 0.0391], ["Si", 0.0375, 0.2264, 0.9995], ["Ge", 0.248, 0.0066, 0.0003], ["Si", 0.9817, 0.7864, 0.0034], ["Ge", 0.2818, 0.4676, 0.0061], ["Si", 0.4925, 0.2586, 0.0018], ["Ge", 0.7694, 0.9874, 0.9954], ["Si", 0.5293, 0.7195, 0.9959], ["Ge", 0.7401, 0.5072, 0.9975], ["O", 0.5065, 0.3005, 0.8198], ["N", 0.5995, 0.1149, 0.4483], ["Mg", 0.2419, 0.3986, 0.6428], ["Mg", 0.8273, 0.1709, 0.7699], ["O", 0.2675, 0.0167, 0.5282], ["O", 0.8575, 0.3519, 0.7949], ["Mg", 0.1183, 0.4583, 0.8636], ["O", 0.6628, 0.4673, 0.7428], ["O", 0.4754, 0.7412, 0.951], ["Mg", 0.6723, 0.6969, 0.6361], ["O", 0.2919, 0.8156, 0.5757], ["O", 0.0009, 0.2819, 0.9556], ["O", 0.2435, 0.4988, 0.9545], ["O", 0.5565, 0.5832, 0.6601], ["O", 0.4263, 0.5366, 0.7922], ["O", 0.9748, 0.9492, 0.5872], ["O", 0.197, 0.7492, 0.8998], ["Mg", 0.5406, 0.9715, 0.6419], ["O", 0.0377, 0.9787, 0.4798], ["Mg", 0.5321, 0.4046, 0.6611], ["Mg", 0.517, 0.394, 0.7663], ["Mg", 0.934, 0.8144, 0.625], ["Mg", 0.4636, 0.7816, 0.4697], ["O", 0.9372, 0.1911, 0.6265], ["N", 0.4466, 0.7805, 0.8594], ["Mg", 0.8512, 0.5926, 0.5685], ["Mg", 0.5176, 0.6936, 0.807], ["O", 0.6395, 0.15, 0.7682], ["Mg", 0.9308, 0.4137, 0.9277], ["N", 0.9372, 0.8213, 0.8455], ["O", 0.7071, 0.7971, 0.8978], ["O", 0.9561, 0.4604, 0.4652], ["Mg", 0.9242, 0.3463, 0.5838], ["O", 0.9867, 0.4866, 0.5484], ["Mg", 0.3766, 0.6182, 0.6632], ["Mg", 0.7743, 0.7296, 0.8471], ["Mg", 0.5977, 0.9024, 0.8668], ["O", 0.8487, 0.6465, 0.7749], ["O", 0.0698, 0.3934, 0.6221], ["O", 0.0413, 0.013, 0.901], ["Mg", 0.7406, 0.7778, 0.7585], ["Mg", 0.1428, 0.6244, 0.9388], ["N", 0.1624, 0.3412, 0.7665], ["Mg", 0.6832, 0.9011, 0.4955], ["Mg", 0.2626, 0.0973, 0.6689], ["Mg", 0.4425, 0.1574, 0.7806], ["O", 0.5733, 0.9787, 0.7026], ["Mg", 0.8822, 0.2568, 0.848], ["Mg", 0.34, 0.5541, 0.4923], ["O", 0.537, 0.1882, 0.961], ["O", 0.5652, 0.8212, 0.6111], ["O", 0.172, 0.07, 0.6196], ["Mg", 0.4389, 0.2225, 0.5847], ["O", 0.0642, 0.7549, 0.9644], ["Mg", 0.7156, 0.903, 0.5849], ["O", 0.4344, 0.9735, 0.7748], ["Mg", 0.989, 0.9425, 0.7321], ["O", 0.3951, 0.3609, 0.986], ["N", 0.7828, 0.9907, 0.5342], ["Mg", 0.1369, 0.1095, 0.5042], ["O", 0.7315, 0.283, 0.8819], ["O", 0.4268, 0.9458, 0.4517], ["O", 0.457, 0.5983, 0.54], ["Mg", 0.6976, 0.1517, 0.5239], ["O", 0.0635, 0.7498, 0.5355], ["O", 0.769, 0.2477, 0.5715], ["O", 0.9333, 0.4799, 0.7015], ["Mg", 0.0142, 0.7122, 0.7924], ["Mg", 0.0628, 0.5994, 0.505], ["O", 0.0472, 0.2898, 0.8673], ["O", 0.0223, 0.5441, 0.9051], ["Mg", 0.5806, 0.1639, 0.7107], ["O", 0.7758, 0.2513, 0.4787], ["Mg", 0.0741, 0.3561, 0.5017], ["O", 0.7126, 0.0162, 0.6335], ["O", 0.1038, 0.6188, 0.4416], ["O", 0.4811, 0.6079, 0.4571], ["Mg", 0.6859, 0.4066, 0.5803], ["O", 0.9341, 0.9212, 0.6738], ["Mg", 0.1554, 0.4636, 0.5725], ["Mg", 0.945, 0.8883, 0.5314], ["O", 0.7557, 0.0315, 0.9433], ["Mg", 0.9913, 0.3946, 0.7564], ["Mg", 0.4014, 0.4787, 0.5791], ["O", 0.5263, 0.3725, 0.6013], ["O", 0.5654, 0.7449, 0.7515], ["O", 0.4134, 0.0809, 0.6233], ["N", 0.5195, 0.075, 0.8739], ["Mg", 0.1392, 0.2208, 0.5949], ["Mg", 0.4469, 0.8582, 0.7257], ["Mg", 0.2469, 0.4926, 0.7947], ["Mg", 0.8451, 0.9508, 0.8107], ["O", 0.1345, 0.1242, 0.9844], ["O", 0.7556, 0.7297, 0.6936], ["O", 0.7311, 0.5161, 0.5343], ["Mg", 0.6561, 0.1535, 0.9171], ["O", 0.4999, 0.4822, 0.9009], ["Mg", 0.0407, 0.6914, 0.8711], ["O", 0.283, 0.3914, 0.8515], ["Mg", 0.8533, 0.9053, 0.9108], ["Mg", 0.0099, 0.2928, 0.6703], ["N", 0.3847, 0.3829, 0.4527], ["O", 0.0413, 0.7679, 0.7364], ["Mg", 0.2885, 0.3355, 0.721], ["N", 0.1339, 0.6071, 0.8239], ["Mg", 0.6178, 0.6184, 0.7143], ["O", 0.1841, 0.2582, 0.6798], ["Mg", 0.6709, 0.4425, 0.8943], ["Mg", 0.2897, 0.9867, 0.5885], ["Mg", 0.5627, 0.6736, 0.9011], ["O", 0.2984, 0.2212, 0.9119], ["Mg", 0.1143, 0.1782, 0.9158], ["O", 0.5116, 0.1744, 0.5301], ["O", 0.8071, 0.1112, 0.8273], ["Mg", 0.6179, 0.9733, 0.7675], ["Mg", 0.2645, 0.7331, 0.8425], ["Mg", 0.7606, 0.9286, 0.6871], ["O", 0.6757, 0.7397, 0.4694], ["O", 0.6674, 0.2795, 0.6748], ["O", 0.0306, 0.0486, 0.7863], ["Mg", 0.7815, 0.3751, 0.7087], ["Mg", 0.1723, 0.2569, 0.8217], ["O", 0.8589, 0.8722, 0.4449], ["Mg", 0.7611, 0.5018, 0.7948], ["O", 0.8216, 0.4735, 0.6143], ["Mg", 0.5144, 0.2721, 0.4796], ["Mg", 0.4598, 0.7652, 0.5665], ["N", 0.1755, 0.0072, 0.7156], ["Mg", 0.407, 0.0915, 0.9293], ["O", 0.6785, 0.572, 0.8453], ["O", 0.2707, 0.5633, 0.6101], ["Mg", 0.133, 0.8936, 0.9305], ["Mg", 0.3552, 0.3911, 0.9242], ["Mg", 0.0966, 0.1715, 0.7384], ["O", 0.1975, 0.4884, 0.5157], ["Mg", 0.3846, 0.9603, 0.8347], ["O", 0.0393, 0.2211, 0.5443], ["O", 0.5212, 0.8649, 0.5208], ["Mg", 0.3592, 0.814, 0.9167], ["O", 0.3356, 0.7652, 0.6917], ["Mg", 0.6021, 0.5892, 0.5033], ["Mg", 0.0668, 0.9597, 0.8432], ["O", 0.8792, 0.8708, 0.9806], ["O", 0.2961, 0.1314, 0.8162], ["Mg", 0.4361, 0.0199, 0.5089], ["O", 0.2834, 0.7392, 0.4754], ["O", 0.6841, 0.8582, 0.813], ["O", 0.6363, 0.6247, 0.9861], ["N", 0.2966, 0.9563, 0.9506], ["Mg", 0.6435, 0.1873, 0.8336], ["Mg", 0.0139, 0.0328, 0.6386], ["O", 0.7993, 0.7423, 0.5955], ["O", 0.3625, 0.4482, 0.6818], ["Mg", 0.9139, 0.6595, 0.7155], ["O", 0.8053, 0.9468, 0.7487], ["O", 0.7726, 0.4627, 0.9462], ["Mg", 0.4488, 0.4564, 0.8447], ["Mg", 0.9672, 0.528, 0.6435], ["Mg", 0.2267, 0.9978, 0.7762], ["Mg", 0.3871, 0.2181, 0.859], ["Mg", 0.786, 0.4219, 0.4869], ["Mg", 0.901, 0.1041, 0.5668], ["O", 0.0431, 0.6841, 0.6371], ["O", 0.2839, 0.3253, 0.5868], ["O", 0.1707, 0.242, 0.4682], ["O", 0.9261, 0.2406, 0.7221], ["Mg", 0.1691, 0.7098, 0.596], ["O", 0.6077, 0.4313, 0.4697], ["Mg", 0.1759, 0.8229, 0.7017], ["O", 0.2206, 0.8935, 0.8239], ["Mg", 0.2129, 0.8424, 0.5203], ["Mg", 0.7543, 0.1859, 0.6311], ["O", 0.4431, 0.2597, 0.732]]}, "definitions": "The barrier for holes is the channel's valence edge less the insulator's, and that for electrons is the insulator's conduction edge less the channel's. By our own rule, the glass's valence edge passes over one filled level for every 20 anions, which in oxides usually puts it 0.2 to 0.7 eV under the highest, and with nitrogen can put it further. Its conduction edge passes over up to as many empty levels that are spread over fewer than ten atoms.", "run_times": ["r²SCAN and HSE06 on the channel's crystal in our DFT code (8 atoms): 40 s on 16 vCPUs (AMD EPYC).", "melt, quench and vibrations of the glass with PET-MAD, 6 runs (133 atoms): 2,557 to 3,021 s each on 4 vCPUs (AMD EPYC).", "r²SCAN relaxation of the glass in our DFT code, 6 runs (133 atoms): 213 to 528 s each on 16 vCPUs (AMD EPYC).", "levels of the glass in our DFT code, once with HSE06 and twice with dielectric-dependent PBE0, 6 runs (133 atoms): 305 to 602 s each on 16 vCPUs (AMD EPYC).", "melt and quench of the insulator on the channel with PET-MAD, 10 runs (261 atoms): 1,072 to 2,346 s each on 16 vCPUs (AMD EPYC, Intel Xeon).", "r²SCAN relaxation of the stack in our DFT code, 10 runs (261 atoms): 134 to 624 s each on 16 vCPUs (AMD EPYC, Intel Xeon)."]}